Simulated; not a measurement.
{"formula": "Cu3GeSeS3", "space_group": "Cm", "property": "orbital make-up of the electronic states", "method": {"name": "r²SCAN, with Löwdin's projections of the states", "program": "our DFT code", "known_error": "In our tests on 61 crystals, our DFT code and VASP agreed within 0.05 eV on a centre and 1 point on a share nine times in ten, but another choice of orbitals often changes a share by 10 to 60% of itself, and typically moves a centre by 0.1 eV, or by 0.3 for an early metal's d and 0.7 for a metal's p."}, "notes": ["Our DFT code projects the states on free atoms' orbitals, made orthogonal by Löwdin's method, and our own script averages over energy, so counts and shares are approximate.", "A shell's centre is the mean energy of the middle 80% of its filled states, over all its element's atoms, and its marks are the means around their 10% and 90% points. Its count includes its share of the bonds, so a formally empty shell has one too.", "Energies are from the Fermi level, and states are counted down to −12 eV, or −17 for Ge 4s, Ge 4p, Se 4p and S 3p. A shell may have gaps between its marks, so its centre is a mean and needn't be a level. Weight in a distant band can pull a mark far out, and the centre too.", "Densities of states are of both spins, and are converged to about 5%, except beside narrow peaks and in dips. Those at the Fermi level are averaged over about 0.1 eV, so beside a steep edge they take in its tail.", "The rest of the states lies in shells that aren't named, such as most elements' outer s, or in no orbital, as between the atoms. Most metals' empty p shells aren't projected on, so their neighbours' counts and shares take in part of that weight.", "These states are calculated without spin–orbit coupling, which would split Se 4p."], "structure": {"cell": {"a": 7.524, "b": 7.448, "c": 6.519, "beta": 125.09}, "sites": [["Cu", "2a", 0, 0, 0], ["Cu", "4b", 0.0021, 0.2642, 0.5233], ["Ge", "2a", 0.4896, 0, 0.0088], ["Se", "2a", 0.8769, 0, 0.2682], ["S", "2a", 0.3692, 0, 0.2575], ["S", "4b", 0.3702, 0.247, 0.7601]], "relaxed_in": "r²SCAN", "starting_structure": "a calculated one from the Open Quantum Materials Database"}, "values": {"filled_shells": {"Cu 3d": {"electrons_per_atom": 9.7, "centre_eV": -2.21, "lower_mark_eV": -4.1, "upper_mark_eV": -0.9}, "Ge 4s": {"electrons_per_atom": 1.3, "centre_eV": -10.29, "lower_mark_eV": -15.0, "upper_mark_eV": -5.2}, "Ge 4p": {"electrons_per_atom": 2.2, "centre_eV": null, "lower_mark_eV": null, "upper_mark_eV": -1.9}, "Se 4p": {"electrons_per_atom": 4.6, "centre_eV": -3.49, "lower_mark_eV": -6.0, "upper_mark_eV": -0.5}, "S 3p": {"electrons_per_atom": 4.7, "centre_eV": -4.07, "lower_mark_eV": -6.3, "upper_mark_eV": -0.8}}, "states_at_the_fermi_level_per_eV_per_atom": 0.58, "mean_states_per_eV_per_atom_in_ranges_from_the_fermi_level": {"−1.5 to 0 eV": 0.92, "−0.3 to 0 eV": 0.71, "0 to 0.3 eV": 0.36, "0 to 1.5 eV": 0.085}, "shares_at_the_fermi_level_percent": {"Cu 3d": 44, "S 3p": 34, "Se 4p": 18, "Ge 4p": 1, "the rest": 4}, "states_at_the_fermi_level_per_eV_per_atom_of_its_element": {"Cu 3d": 0.67, "Ge 4s": 0.01, "Ge 4p": 0.043, "Se 4p": 0.81, "S 3p": 0.53}}, "ground_state": {"method": "r²SCAN", "program": "our DFT code", "energy_above_hull_meV_per_atom": 3, "magnetic_order": "none"}, "notes_on_the_results": {"notes": ["Part of Ge 4p lies far down, among the s bands, which pull its lower mark down to −13.9 eV, and can pull its centre too, which comes out at −6.64 eV, so neither is given as a value.", "Within 1.5 eV of the Fermi level the density of states, per eV and atom and averaged over about 0.1 eV, is highest (1.55) at the lower end of that range. Unaveraged, it is under 0.002, as in a gap or a very light band, from about +0.48 to +1.38 eV."]}, "run_times": {"this_property": ["Our DFT code, r²SCAN single point with density of states (8 atoms, 8×8×8 k-mesh, 14×14×14 k-mesh for the density of states): 58 s on 16 vCPUs (AMD EPYC)."]}}